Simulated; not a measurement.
{"formula": "AgGaS2", "space_group": "I-42d", "property": "point defect", "of": {"defect": "Ga on Ag's site"}, "method": {"name": "HSE06 supercell at one k-point, with the atoms held where r²SCAN left them after a search in PBEsol, and corrected for its size", "program": "VASP 6.6.1, with our DFT code for the band gap and the permittivities, and pydefect 0.10.1 for the correction", "known_error": "This sort of defect wasn't checked systematically, but donors' levels deeper than 0.1 eV were 0.3 eV from measured ones on average, and anion vacancies' 0.5 eV."}, "notes": ["Charges from +2 to 0 were calculated, in a supercell of 48 atoms whose images lie 10.5 Å apart. There, at one mean-value k-point, away from Γ, VASP relaxed nine defect structures with PBEsol, and then, with r²SCAN, the best at each charge that the defect held. A relaxation stops, often at its first step in the second functional, once it is predicted to gain under 4 meV more in the first or 8 meV in the second, and that gain is counted. One that runs out of steps may have up to 50 meV left. The size correction (after Kumagai and Oba) uses a static permittivity of 9.0 to 9.1 by axis.", "The remaining notes are on the crystal's structure and ground state.", "r²SCAN puts Cu's and Ag's filled d levels too high, so such a compound's gap is typically 0.6 to 1.1 eV too narrow, and can close."], "caution": "Some of these results are doubtful; see the notes after them.", "structure": {"cell": {"a": 5.756, "c": 10.391}, "sites": [["Ag", "4a", 0, 0, 0], ["Ga", "4b", 0, 0, 0.5], ["S", "8d", 0.2893, 0.25, 0.125]], "relaxed_in": "r²SCAN", "starting_structure": "a measured one from the Crystallography Open Database"}, "values": {"host_band_gap_eV": 2.25, "stable_charges": [2, 0], "further_charges_may_be_stable": true, "transition_levels": [{"charges": "+2/0", "above_valence_band_eV": 1.44, "below_conduction_band_eV": 0.81}]}, "ground_state": {"method": "r²SCAN", "program": "our DFT code", "energy_above_hull_meV_per_atom": 0, "magnetic_order": "none"}, "notes_on_the_results": {"notes": ["VASP then ran HSE06 on three of the defect's structures and on the perfect cell, with the atoms held. Those are the states that were stable in r²SCAN or might become so, and the hybrid hasn't tested any other charge. The valence-band top is the perfect cell's highest level, moved by r²SCAN's step from its k-point to the true top, and the gap of 2.2 eV is HSE06's by our DFT code.", "As the Fermi level rises through the gap, the defect's charge goes from +2 to 0. (+2/0) lies 1.44 eV above the valence-band top and 0.81 eV below the conduction-band bottom. It takes more than one electron at once, but there the charge +1 lies 0.02 eV higher, so near that a negative U isn't shown. No negative state was found to be stable in the gap.", "Counting from the valence-band top, the study from r²SCAN's energies, in the same gap, has (+2/+1) at 1.36 eV; (+1/0) at 1.42 eV.", "At a charge of +2, it has 4 S at 2.35 Å, where Ag had 4 S at 2.56 Å. At a charge of 0, it has 4 S at 2.71 to 2.78 Å, where Ag had 4 S at 2.56 Å, and lies 0.5 Å off the site.", "No run was made at a negative charge, since the search stops where PBEsol shows no level of the defect's own for more electrons, so such a state isn't ruled out.", "Places off the site weren't searched at a charge of +2, and so small an ion may lie lower at one. Only the nearest neighbours are listed, so longer bonds may be left out."]}, "run_times": {"this_property": ["Our DFT code, r²SCAN single point (8 atoms, 75 k-points): 6 s on 4 vCPUs (AMD EPYC).", "Our DFT code, HSE06 single point with band energies (8 atoms, 75 k-points, bands at 1 k-point): 32 s on 16 vCPUs (AMD EPYC).", "Our DFT code, r²SCAN single point with band energies (8 atoms, 5×5×5 k-mesh, bands at 4 k-points): 8 s on 4 vCPUs (AMD EPYC).", "Our DFT code, r²SCAN DFPT Γ-point phonons, permittivity and Born charges with their ground state (8 atoms, 5×5×5 k-mesh, further k-points of its own for the field's response): 34 s on 16 vCPUs (AMD EPYC).", "pydefect, finite-size charge corrections, 8 runs: 2 to 3 s each on 4 vCPUs, summing to 18 s.", "Its runs, timed or not, include those on the perfect crystal, and the semilocal search for the defect's structures."]}}